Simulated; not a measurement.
{"material": "amorphous Ta₀.₉Al₀.₁O₂.₄ on GaAs", "family": "amorphous insulators on silicon, germanium and other cubic channels", "design": {"channel": "GaAs", "host": "Ta", "guest": "Al", "share": 0.1, "nitrogen": 0}, "what": "one cell of amorphous Ta₀.₉Al₀.₁O₂.₄", "formula": "Al3Ta27O72", "method": "Quenched from the melt with the learned potential PET-MAD, which also gave the vibrations, and relaxed with its cell in r²SCAN (our DFT code). The gap with vibrations is from one snapshot, so its difference from the gap at rest is noisy. A gap is at Γ. It passes over one filled level for every 20 anions, and up to as many empty ones that are spread over fewer than ten atoms. The optical permittivity is from r²SCAN in VASP.", "check_against_measurements": {"summary": "This method failed its check, against internal photoemission from one group on 12 channels and photoemission from seven groups on silicon. Between channels, a change in the insulator's conduction edge over the channel's valence edge was 0.68 eV off (root mean square), where 0.5 was allowed and predicting no change gives 0.70. A change of insulator was 0.69 eV off for electrons, against 0.64, and 0.87 for holes, against 0.92. Without silica, both were about twice as far off as predicting no change. Against internal photoemission, the conduction edges of insulators other than silica lay 0.5 eV too low on silicon, on average, and 0.5 eV too high on germanium. Barriers for holes were 0.7 eV too high on average, and Al₂O₃'s and HfO₂'s on silicon 0.9 to 2.3 eV too high. Nine of the alloy channels weren't compared, SiGe among them. The channel's gap, which the barrier for electrons subtracts, is unchecked, as are the density, the permittivity and the bonds.", "properties": {}}, "caveats": ["By our own rule, a cell is partly crystallised if its cations' strongest Bragg peak is over half a perfect crystal's. Glassy ones have 0.15 to 0.4 of it, and some lie between.", "The hybrid's gaps of these glasses can miss those of real films by about 2 eV either way. Silica's is 9.9 eV against a measured 8.9 (Afanas'ev and Stesmans, 2000)."], "quench_ps": 13.8, "partly_crystallised": false, "density_g_cm3": 6.465, "optical_permittivity_zz": 3.803, "gap_ev": {"r2scan": 4.219, "hse06": 5.291, "dielectric_dependent_pbe0": 6.179, "dielectric_dependent_pbe0_with_vibrations": 5.862}, "cations": {"Al": {"anions_around": 4.0, "median_bond_angstrom": 1.754}, "Ta": {"anions_around": 5.481, "median_bond_angstrom": 1.946}}, "largest_force_left_ev_angstrom": 0.036, "structure_from_learned_potential": {"lattice_angstrom": [[11.547, 0.0, 0.0], [0.0, 11.547, 0.0], [0.0, 0.0, 11.547]], "sites_fractional": [["Al", 0.1837, 0.0773, 0.2598], ["Ta", 0.0684, 0.1238, 0.9161], ["O", 0.2128, 0.8267, 0.9151], ["O", 0.2313, 0.2129, 0.2246], ["Ta", 0.9775, 0.9493, 0.4434], ["O", 0.9921, 0.197, 0.5208], ["O", 0.4577, 0.3297, 0.6099], ["Ta", 0.7071, 0.0823, 0.2671], ["O", 0.3313, 0.4674, 0.7472], ["O", 0.1514, 0.9849, 0.138], ["Al", 0.9525, 0.2133, 0.6672], ["O", 0.8292, 0.3504, 0.4349], ["O", 0.6256, 0.9519, 0.3412], ["O", 0.0153, 0.9785, 0.8553], ["Ta", 0.4907, 0.4689, 0.6828], ["Ta", 0.0738, 0.5569, 0.0281], ["O", 0.9624, 0.7669, 0.7208], ["O", 0.4004, 0.6552, 0.8988], ["O", 0.7307, 0.7635, 0.706], ["O", 0.644, 0.4786, 0.0331], ["Ta", 0.6065, 0.8899, 0.4885], ["O", 0.8225, 0.2047, 0.2254], ["O", 0.425, 0.0831, 0.5054], ["O", 0.4473, 0.8533, 0.5155], ["O", 0.0003, 0.6347, 0.175], ["O", 0.3909, 0.9489, 0.9058], ["O", 0.5517, 0.4822, 0.8393], ["O", 0.4674, 0.608, 0.1213], ["Ta", 0.6633, 0.836, 0.8306], ["O", 0.7148, 0.7712, 0.4873], ["Ta", 0.9213, 0.2205, 0.3756], ["Ta", 0.9743, 0.8186, 0.8783], ["O", 0.6183, 0.1125, 0.1303], ["Ta", 0.6814, 0.1253, 0.7211], ["Ta", 0.2754, 0.9253, 0.0385], ["O", 0.9901, 0.8504, 0.0498], ["O", 0.1359, 0.4549, 0.9014], ["O", 0.2031, 0.3482, 0.4154], ["O", 0.3719, 0.0387, 0.126], ["Ta", 0.2897, 0.962, 0.5146], ["Ta", 0.041, 0.6809, 0.3219], ["O", 0.6592, 0.2178, 0.5828], ["O", 0.6657, 0.2593, 0.8167], ["O", 0.0164, 0.6631, 0.9252], ["Ta", 0.5391, 0.5934, 0.9785], ["O", 0.0811, 0.2569, 0.0179], ["O", 0.7989, 0.4879, 0.8325], ["O", 0.9558, 0.098, 0.0522], ["O", 0.2999, 0.4893, 0.2459], ["O", 0.1118, 0.9839, 0.5207], ["Ta", 0.9444, 0.281, 0.1071], ["O", 0.8777, 0.9225, 0.5687], ["Ta", 0.8011, 0.4365, 0.5729], ["Ta", 0.7152, 0.3887, 0.9094], ["O", 0.2161, 0.6056, 0.0806], ["O", 0.5098, 0.8198, 0.7706], ["Ta", 0.3537, 0.7881, 0.8199], ["O", 0.6175, 0.1773, 0.3658], ["O", 0.6503, 0.9907, 0.5998], ["Ta", 0.3298, 0.6488, 0.2079], ["O", 0.0459, 0.544, 0.4081], ["O", 0.8162, 0.2976, 0.0039], ["O", 0.6494, 0.4551, 0.6202], ["O", 0.2803, 0.2361, 0.7734], ["O", 0.8873, 0.3505, 0.6701], ["O", 0.1914, 0.7093, 0.2906], ["O", 0.6691, 0.9963, 0.8356], ["Ta", 0.5159, 0.2127, 0.4972], ["O", 0.6233, 0.7271, 0.9563], ["Ta", 0.4672, 0.163, 0.091], ["O", 0.8202, 0.828, 0.9024], ["O", 0.8067, 0.9664, 0.1849], ["O", 0.257, 0.5639, 0.5098], ["O", 0.8411, 0.0664, 0.3972], ["O", 0.9957, 0.8602, 0.2919], ["O", 0.3015, 0.7321, 0.6841], ["O", 0.8418, 0.1221, 0.7138], ["O", 0.3328, 0.8039, 0.125], ["O", 0.0544, 0.2186, 0.7827], ["O", 0.0326, 0.0741, 0.3069], ["Ta", 0.199, 0.3802, 0.7707], ["Ta", 0.9646, 0.9612, 0.1563], ["Al", 0.1459, 0.463, 0.4921], ["O", 0.4445, 0.1826, 0.9362], ["O", 0.2958, 0.9957, 0.6852], ["O", 0.4391, 0.3112, 0.39], ["O", 0.9707, 0.4395, 0.0817], ["O", 0.8587, 0.5872, 0.5666], ["O", 0.0081, 0.3015, 0.2643], ["O", 0.4993, 0.1155, 0.725], ["Ta", 0.3098, 0.3354, 0.2951], ["Ta", 0.8573, 0.7556, 0.5932], ["O", 0.2196, 0.0754, 0.9307], ["O", 0.4756, 0.6057, 0.5988], ["Ta", 0.3654, 0.0954, 0.8032], ["O", 0.241, 0.8094, 0.4897], ["Ta", 0.3522, 0.6879, 0.514], ["O", 0.2697, 0.0136, 0.3638], ["O", 0.4051, 0.6776, 0.3544], ["O", 0.431, 0.2994, 0.1604], ["O", 0.9764, 0.7669, 0.4667], ["O", 0.1199, 0.4125, 0.6356]]}, "structure_after_r2scan": {"lattice_angstrom": [[11.984, 0.246, 0.211], [0.246, 11.546, -0.085], [0.211, -0.085, 11.367]], "sites_fractional": [["Al", 0.1773, 0.0804, 0.2665], ["Ta", 0.0666, 0.1091, 0.901], ["O", 0.2318, 0.8266, 0.9171], ["O", 0.2139, 0.2137, 0.2131], ["Ta", 0.987, 0.9669, 0.462], ["O", 0.97, 0.148, 0.5112], ["O", 0.4672, 0.3396, 0.5906], ["Ta", 0.7098, 0.0824, 0.2601], ["O", 0.3587, 0.4698, 0.7565], ["O", 0.16, 0.9751, 0.1511], ["Al", 0.9473, 0.1946, 0.6592], ["O", 0.8359, 0.3496, 0.4525], ["O", 0.6341, 0.9594, 0.3421], ["O", 0.9961, 0.9672, 0.8684], ["Ta", 0.5091, 0.4705, 0.6686], ["Ta", 0.0678, 0.5618, 0.0397], ["O", 0.9488, 0.7677, 0.7327], ["O", 0.4109, 0.6616, 0.8843], ["O", 0.7332, 0.7699, 0.719], ["O", 0.6602, 0.4974, 0.0177], ["Ta", 0.6058, 0.8983, 0.4924], ["O", 0.8132, 0.2143, 0.2198], ["O", 0.4556, 0.0561, 0.4966], ["O", 0.4578, 0.8423, 0.5088], ["O", 0.0013, 0.6362, 0.1901], ["O", 0.3924, 0.9539, 0.9029], ["O", 0.566, 0.491, 0.83], ["O", 0.452, 0.5825, 0.1053], ["Ta", 0.6542, 0.845, 0.8396], ["O", 0.7212, 0.7856, 0.4936], ["Ta", 0.9047, 0.2224, 0.3686], ["Ta", 0.9492, 0.8146, 0.8935], ["O", 0.618, 0.1069, 0.1233], ["Ta", 0.669, 0.1286, 0.7241], ["Ta", 0.282, 0.9221, 0.0445], ["O", 0.9998, 0.8477, 0.0587], ["O", 0.1525, 0.4649, 0.9159], ["O", 0.1835, 0.3493, 0.4176], ["O", 0.377, 0.0314, 0.1294], ["Ta", 0.3074, 0.9617, 0.5114], ["Ta", 0.0456, 0.6882, 0.3361], ["O", 0.6475, 0.2076, 0.5817], ["O", 0.6402, 0.2629, 0.8323], ["O", 0.9995, 0.6575, 0.9341], ["Ta", 0.5382, 0.5997, 0.97], ["O", 0.0401, 0.2641, 0.9608], ["O", 0.797, 0.4584, 0.7842], ["O", 0.978, 0.1036, 0.0691], ["O", 0.2929, 0.4807, 0.2467], ["O", 0.1209, 0.9702, 0.5269], ["Ta", 0.9364, 0.2816, 0.0933], ["O", 0.8774, 0.9355, 0.5812], ["Ta", 0.8208, 0.4439, 0.6037], ["Ta", 0.7122, 0.3894, 0.897], ["O", 0.2067, 0.6118, 0.0841], ["O", 0.5156, 0.8263, 0.7644], ["Ta", 0.3624, 0.7955, 0.8095], ["O", 0.6107, 0.1912, 0.3533], ["O", 0.6492, 0.9867, 0.615], ["Ta", 0.3216, 0.6383, 0.2004], ["O", 0.0552, 0.5553, 0.4252], ["O", 0.8085, 0.3056, 0.9971], ["O", 0.6619, 0.4464, 0.6124], ["O", 0.2707, 0.2412, 0.7825], ["O", 0.9358, 0.3446, 0.6505], ["O", 0.1901, 0.7095, 0.2944], ["O", 0.6567, 0.0059, 0.8462], ["Ta", 0.5147, 0.2034, 0.4877], ["O", 0.6049, 0.7417, 0.9657], ["Ta", 0.468, 0.1532, 0.0936], ["O", 0.8013, 0.8314, 0.9262], ["O", 0.8161, 0.9732, 0.1736], ["O", 0.268, 0.5637, 0.5042], ["O", 0.8238, 0.0757, 0.385], ["O", 0.9943, 0.8684, 0.3071], ["O", 0.3123, 0.7381, 0.6731], ["O", 0.8222, 0.1447, 0.7221], ["O", 0.3374, 0.7959, 0.1254], ["O", 0.0573, 0.1546, 0.7474], ["O", 0.0307, 0.0747, 0.3106], ["Ta", 0.2254, 0.4003, 0.7812], ["Ta", 0.9716, 0.9625, 0.1669], ["Al", 0.1542, 0.4733, 0.5025], ["O", 0.4314, 0.1805, 0.9413], ["O", 0.3054, 0.9982, 0.6803], ["O", 0.3981, 0.27, 0.3978], ["O", 0.9735, 0.4393, 0.0818], ["O", 0.8599, 0.595, 0.5766], ["O", 0.9947, 0.2937, 0.2527], ["O", 0.4891, 0.1268, 0.7238], ["Ta", 0.2903, 0.3251, 0.2951], ["Ta", 0.8566, 0.7683, 0.5978], ["O", 0.2135, 0.0691, 0.9316], ["O", 0.4857, 0.6023, 0.5812], ["Ta", 0.3618, 0.1004, 0.8076], ["O", 0.2621, 0.8152, 0.472], ["Ta", 0.3614, 0.6833, 0.5025], ["O", 0.2682, 0.0427, 0.3779], ["O", 0.406, 0.6665, 0.3394], ["O", 0.4239, 0.2856, 0.1714], ["O", 0.9829, 0.7729, 0.4837], ["O", 0.145, 0.4358, 0.6526]]}, "run_times": ["r²SCAN and HSE06 on the channel's crystal in our DFT code (8 atoms): 46 s on 16 vCPUs (Intel Xeon).", "melt, quench and vibrations of the glass with PET-MAD, 6 runs (102 atoms): 797 to 1,451 s each on 4 vCPUs (AMD EPYC, Intel Xeon).", "r²SCAN relaxation of the glass in our DFT code, 6 runs (102 atoms): 92 to 294 s each on 16 vCPUs (AMD EPYC).", "levels of the glass in our DFT code, once with HSE06 and twice with dielectric-dependent PBE0, 6 runs (102 atoms): 207 to 438 s each on 16 vCPUs (AMD EPYC, Intel Xeon).", "melt and quench of the insulator on the channel with PET-MAD, 10 runs (229 atoms): 661 to 1,435 s each on 16 vCPUs (AMD EPYC, Intel Xeon).", "r²SCAN relaxation of the stack in our DFT code, 10 runs (229 atoms): 190 to 694 s each on 16 vCPUs (AMD EPYC, Intel Xeon)."]}